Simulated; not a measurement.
{"formula": "Au2SeBr6", "space_group": "C2/c", "property": "relaxed structure and formation energy", "method": {"name": "r²SCAN+rVV10", "program": "our DFT code", "known_error": "On crystals of molecules or chains in our tests, it missed measured formation enthalpies by 0.07 eV per atom and volumes by 3% on average. Its competing phases and elements may have used any of our builds. Put on one zero, their energies agreed within 0.13 meV per atom in nine of ten, but about one magnetic run in fifty ended in another state."}, "notes": ["The values with spin–orbit coupling rest on a further run, with no atom moved. All the others leave it out. In our tests on six compounds, our DFT code and VASP differed by 0.01 eV per atom on average in the coupling's effect on the formation energy.", "The hull is built from a list of measured and predicted phases of these elements, in the same method. Most of those were relaxed by a learned potential and then loosely by DFT, which in a few left the potential's cell as it was.", "In our tests the cohesive energies of 22 transition metals missed by 0.4 eV per atom on average, and a compound carries its elements' errors in proportion.", "A label such as Br1 counts that element's sites, in the structure's order.", "The formation energy is relative to fcc Au, trigonal Se and solid Br₂.", "Our list of phases has no other structure of this formula, so none was compared.", "In our tests on compounds of Rh, Ir, Pd, Pt or Au with oxygen or a halogen, the gap in r²SCAN+rVV10 was typically 30 to 50% narrower than HSE06's, which may itself be too wide.", "With spin–orbit coupling a gap in r²SCAN+rVV10 is usually too narrow, so it needn't be nearer the real one than the gap without."], "caution": "Some of these results are doubtful; see the notes after them.", "values": {"formation_energy_eV_per_atom": -0.086, "energy_above_hull_meV_per_atom": 88, "cohesive_energy_eV_per_atom": 2.22, "band_gap_eV": 1.24, "gap_is_direct": false, "least_direct_gap_eV": 1.25, "density_g_per_cm3": 5.9, "volume_Å3_per_atom": 29.77, "magnetic_order": "none", "formation_energy_with_spin_orbit_eV_per_atom": -0.07, "band_gap_with_spin_orbit_eV": 1.11, "least_direct_gap_with_spin_orbit_eV": 1.13, "dimensions_of_bonding": 1, "is_polar": false, "nearest_neighbours_Å": {"Se–Br": 2.39, "Au–Br": 2.44}, "neighbours": {"Au": "2 Br at 2.44 Å (173° apart) and 3 Au (1 at 3.09 and 2 at 3.17 Å)", "Se": "6 Br (2 at 2.39, 2 at 2.61 and 2 at 2.87 Å)", "Br1": "1 Se at 2.39 Å", "Br2": "2 Se at 2.61 and 2.87 Å (94° apart)", "Br3": "2 Au at 2.44 Å (81° apart)"}, "lowest_mixture_of_other_formulas": [{"formula": "AuBr3", "space_group": "P2_1/c", "share_of_atoms": 0.444, "formation_energy_eV_per_atom": -0.172, "structure_is_from": "the Materials Project"}, {"formula": "AuSeBr5", "space_group": "P2_1/c", "share_of_atoms": 0.389, "formation_energy_eV_per_atom": -0.17, "structure_is_by_analogy": true}, {"formula": "AuSeBr", "space_group": "Pnma", "share_of_atoms": 0.167, "formation_energy_eV_per_atom": -0.186, "structure_is_from": "the Materials Project"}], "energy_above_that_mixture_meV_per_atom": 88}, "structure": {"cell": {"a": 12.924, "b": 13.108, "c": 6.342, "beta": 93.96}, "sites": [["Au", "8f", 0.1139, 0.0019, 0.3422], ["Se", "4e", 0, 0.4067, 0.25], ["Br", "8f", 0.1136, 0.2856, 0.1041], ["Br", "8f", 0.1209, 0.4302, 0.5927], ["Br", "8f", 0.1244, 0.1412, 0.5983]], "relaxed_in": "r²SCAN+rVV10", "before_relaxation": {"source": "a calculated one from the Alexandria database", "space_group": "C2/c", "cell": {"a": 14.568, "b": 15.388, "c": 6.578, "beta": 99.64}, "sites": [["Au", "8f", 0.1076, 0.0003, 0.2986], ["Se", "4e", 0, 0.4213, 0.25], ["Br", "8f", 0.1032, 0.3163, 0.1367], ["Br", "8f", 0.1079, 0.4396, 0.6081], ["Br", "8f", 0.1154, 0.1187, 0.5523]]}}, "notes_on_the_results": {"notes": ["DFT reaches this structure both by itself and after a learned potential has taken the relaxation's first steps. No distortion of lower symmetry was looked for, except any that an order of spins or orbitals brings, so the crystal may be unstable against one.", "The crystal's relaxation moved far from the starting structure.", "Through its 6 Br, Se shares edges with 2 Se. That count leaves out Au.", "The strongest bonds, judged by their lengths, form chains, and the shortest contact between those is Au–Br at 3.54 Å.", "No moments survive from a start with parallel spins.", "The band gap is indirect, from the zone-boundary point k = (0.5, 0.5, 0) to a point near k = (0.64, 0, −0.28). The least direct gap lies at the zone-boundary point k = (0.5, 0.5, 0). Here k is in the reciprocal axes of the conventional cell."]}, "run_times": {"relaxation_and_ground_state": ["The learned potential PET-MAD, first guess at the structure, which DFT may not use (18 atoms): 14 s on 4 vCPUs (AMD EPYC).", "Our DFT code, r²SCAN+rVV10 single point, 2 runs (18 atoms, 16 k-points, spin-polarised): 14 to 19 s each on 16 vCPUs (Intel Xeon).", "Our DFT code, r²SCAN+rVV10 single point (18 atoms, 12 k-points): 20 s on 4 vCPUs (Intel Xeon).", "Our DFT code, r²SCAN+rVV10 relaxation, 5 runs (18 atoms): from 11 s (24 k-points, 5 steps) to 31 s (16 k-points, 10 steps) on 16 vCPUs (Intel Xeon), summing to 93 s.", "Our DFT code, r²SCAN+rVV10 single point with band energies, 3 runs (18 atoms, 24 k-points): from 19 s (bands at 40 k-points) to 22 s (bands at 68 k-points) on 16 vCPUs (Intel Xeon), summing to 62 s.", "Our DFT code, r²SCAN+rVV10+SOC single point with band energies, 2 runs (18 atoms, 12 k-points): 22 s (bands at 10 k-points) and 24 s (with a search for the band edges over many further k-points) on 16 vCPUs (Intel Xeon).", "Together these used 65 vCPU-minutes."]}}